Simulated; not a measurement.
{"formula": "Sr2MnTiO6", "space_group": "P4/mmm", "property": "relaxed structure and formation energy", "method": {"name": "r²SCAN+U (U = 1.7 eV on Mn and 1.4 eV on Ti)", "program": "dft", "known_error": "On oxides and halides with a U in our tests, it missed measured formation enthalpies by 0.03 eV per atom and volumes by 1% on average. Its competing phases and elements may have used any of our builds. Put on one zero, their energies agreed within 0.13 meV per atom in nine of ten, but about one magnetic run in fifty ended in another state."}, "notes": ["A learned potential took the relaxation's first steps, and DFT finished it. No distortion of lower symmetry was looked for, except any that an order of spins or orbitals brings, so the crystal may be unstable against one.", "The hull is built from a list of measured and predicted phases of these elements, in the same method. Most of those were relaxed by a learned potential and then loosely by DFT, which in a few left the potential's cell as it was.", "The energies of the metals with a U, and of O₂, F₂ and Cl₂, each have a shift that is fitted to measured formation enthalpies.", "A label such as O1 counts that element's sites, in the structure's order.", "The formation energy is relative to fcc Sr (ferromagnetic in r²SCAN, unlike the real metal; the moments lower that metal by about 8 meV per Sr atom), Mn's fitted energy, Ti's fitted energy and O₂'s fitted energy.", "Its gap is called direct or indirect in the zone of the magnetic cell, which is twice as large as the crystal's primitive cell and folds its bands.", "In our tests on oxides, the gap in r²SCAN with a U missed measured ones by 0.5 eV on average, and was about as often too wide as too narrow.", "r²SCAN+U can choose the wrong magnetic order, or give one to a crystal that really has none."], "values": {"formation_energy_eV_per_atom": -2.989, "energy_above_hull_meV_per_atom": 21, "band_gap_eV": 0.68, "gap_is_direct": true, "least_direct_gap_eV": 0.68, "density_g_per_cm3": 5.42, "volume_Å3_per_atom": 11.47, "magnetic_order": "antiferromagnetic", "kind_of_order_is_decided_in_this_method": true, "net_moment_μB_per_formula_unit": 0.0, "dimensions_of_bonding": 3, "is_polar": false, "nearest_neighbours_Å": {"Mn–O": 1.88, "Ti–O": 1.93, "Sr–O": 2.69}, "neighbours": {"Sr": "12 O (4 at 2.69, 4 at 2.73 and 4 at 2.76 Å) [SrO₁₂ cuboctahedron]", "Mn": "6 O (2 at 1.88 and 4 at 1.93 Å) [MnO₆ octahedron]", "Ti": "6 O (4 at 1.93 and 2 at 1.97 Å) [TiO₆ octahedron]", "O1": "2 Ti at 1.93 Å (180° apart) and 4 Sr at 2.76 Å", "O2": "2 Mn at 1.93 Å (180° apart) and 4 Sr at 2.69 Å", "O3": "1 Mn at 1.88 Å, 1 Ti at 1.97 Å (Mn–O–Ti 180°) and 4 Sr at 2.73 Å"}, "shortest_distances_of_other_pairs_Å": {"Sr–Mn": 3.31, "Sr–Ti": 3.37, "Sr–Sr": 3.76, "Mn–Ti": 3.85, "Mn–Mn": 3.86, "Ti–Ti": 3.86}, "lowest_mixture_of_other_formulas": [{"formula": "Sr3MnTi2O9", "space_group": "P-3m1", "share_of_atoms": 0.75, "formation_energy_eV_per_atom": -3.16, "structure_is_from": "Alexandria"}, {"formula": "SrMnO3", "space_group": "C222_1", "share_of_atoms": 0.25, "formation_energy_eV_per_atom": -2.551, "structure_is_from": "the Materials Project"}], "energy_above_that_mixture_meV_per_atom": 18}, "structure": {"cell": {"a": 3.859, "c": 7.701}, "sites": [["Sr", "2g", 0, 0, 0.2441], ["Mn", "1c", 0.5, 0.5, 0], ["Ti", "1d", 0.5, 0.5, 0.5], ["O", "2e", 0, 0.5, 0.5], ["O", "2f", 0, 0.5, 0], ["O", "2h", 0.5, 0.5, 0.2444]], "relaxed_in": "r²SCAN+U (U = 1.7 eV on Mn and 1.4 eV on Ti)", "before_relaxation": {"source": "a calculated one from the Materials Project", "space_group": "P4/mmm", "cell": {"a": 3.918, "c": 7.78}, "sites": [["Sr", "2g", 0, 0, 0.2447], ["Mn", "1c", 0.5, 0.5, 0], ["Ti", "1d", 0.5, 0.5, 0.5], ["O", "2e", 0, 0.5, 0.5], ["O", "2f", 0, 0.5, 0], ["O", "2h", 0.5, 0.5, 0.2463]]}}, "notes_on_the_results": {"notes": ["Through its 12 O, Sr shares faces with 6 Sr, 4 Mn and 4 Ti, and corners with 12 Sr. Through its 6 O, Mn shares faces with 8 Sr, and corners with 4 Mn (Mn–O–Mn 180°) and 2 Ti. Through its 6 O, Ti shares faces with 8 Sr, and corners with 2 Mn and 4 Ti (Ti–O–Ti 180°).", "The crystal lies 21 meV per atom above another structure of this formula, one from the Materials Project in space group Fm-3m. That structure has a formation energy of −3.010 eV per atom and 11.4 Å³ per atom, and is listed with 10 atoms in its primitive cell. On its own mesh of k-points, that structure's gap is 1.6 eV in r²SCAN+U (a full calculation may find another magnetic order, and a gap that differs by about 1 eV).", "Occupations of the d shells' natural orbitals, out of 1 for each spin, with U = 1.7 eV on Mn and 1.4 eV on Ti: Mn, majority 0.99 × 3, 0.47, 0.45 and minority 0.32, 0.29, 0.16 × 3; Ti, 0.30, 0.28, 0.19 × 3 in both spins."]}, "run_times": {"relaxation_and_ground_state": ["The learned potential PET-OMat, first guess at the structure, which DFT may not use (10 atoms): 13 s on 4 vCPUs (AMD EPYC).", "r²SCAN+U single point, 20 runs: from 7 s (10 atoms, 216 k-points, light settings) to 31 s (10 atoms, 810 k-points, spin-polarised) on 4 vCPUs (AMD EPYC), summing to 4.8 min.", "r²SCAN+U single point, 4 runs (20 atoms, spin-polarised): from 13 s (144 k-points, light settings) to 14 s (200 k-points) on 16 vCPUs (AMD EPYC), summing to 54 s.", "r²SCAN+U search for the lowest filling of the orbitals (10 atoms, 32 k-points, spin-polarised, light settings): 6 s on 4 vCPUs (AMD EPYC).", "r²SCAN+U relaxation, 2 runs (spin-polarised): 13 s (10 atoms, 384 k-points, 6 steps) and 15 s (20 atoms, 100 k-points, 5 steps) on 16 vCPUs (AMD EPYC).", "r²SCAN+U single point with band energies, 2 runs (20 atoms, 200 k-points, spin-polarised): 12 s (bands at 14 k-points) and 21 s (bands at 60 k-points) on 16 vCPUs (AMD EPYC).", "Together these used 51 vCPU-minutes."]}}